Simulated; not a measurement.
{"formula": "Sb2Te3", "space_group": "R-3m", "property": "point defect", "of": {"defect": "interstitial Ta"}, "method": {"name": "HSE06 supercell at one k-point, with the atoms relaxed from where r²SCAN+rVV10 left them after a search in PBEsol, and corrected for its size, with r²SCAN+rVV10's changes of energy in a larger supercell of 95 atoms", "program": "VASP 6.6.1, with our DFT code for the band gap and the permittivities, and pydefect 0.10.1 for the correction", "known_error": "Twelve levels of V to Ni in five semiconductors, none an oxide or halide, lay 0.2 eV too near the valence band on average and up to 0.75; those tests had no larger supercell, no relaxation in the hybrid and no 4d or 5d guest. This method failed a later check on impurities in Ge, which was that check's only host with a gap under 1 eV. It missed 9 of 19 measured levels, and we allowed at most a fifth. With each missed one put at a band edge, it was off by 31% of the gap on average, and a guess of mid-gap by 24%. That leaves out 11 more, which it hadn't settled or hadn't been run for."}, "notes": ["Each charge's spin was chosen at a k-point that splits degenerate levels, and in PBEsol unless another came close there, so a higher one may be the true one. Only its likeliest places were calculated, so a lower one may have been missed. Only the nearest neighbours are listed, so longer bonds may be left out.", "Spin–orbit coupling is left out, though it is strong in the 5d shell of Ta, so any level or spin that involves that shell is less sure.", "The remaining notes are on the crystal's structure and ground state.", "The ground state's two gaps alone don't show whether spin–orbit coupling has inverted the bands.", "Without spin–orbit coupling, a narrow gap in r²SCAN+rVV10 of a compound of Sb, Te, Hg or Tl can be too wide as well as too narrow.", "With spin–orbit coupling a gap in r²SCAN+rVV10 is usually too narrow, unless the bands are inverted, so it needn't be nearer the real one than the gap without."], "caution": "Some of these results are doubtful; see the notes after them.", "values": {"host_band_gap_eV": 0.45, "stable_charges": null, "transition_levels": [{"charges": "+3/+2", "above_valence_band_eV": 0.3, "below_conduction_band_eV": 0.15}, {"charges": "+2/-1", "above_valence_band_eV": null, "below_conduction_band_eV": null}]}, "structure": {"cell": {"a": 4.284, "c": 30.999}, "sites": [["Sb", "6c", 0, 0, 0.3971], ["Te", "3a", 0, 0, 0], ["Te", "6c", 0, 0, 0.2148]], "relaxed_in": "r²SCAN+rVV10", "starting_structure": "a measured one from the Crystallography Open Database"}, "ground_state": {"method": "r²SCAN+rVV10", "program": "our DFT code", "energy_above_hull_meV_per_atom": 0, "magnetic_order": "none"}, "notes_on_the_results": {"notes": ["Charges from +3 to −1 were calculated, in a supercell of 50 atoms whose images lie 11.3 Å apart. There, at one mean-value k-point, away from Γ, VASP relaxed 27 defect structures with PBEsol, and then, with r²SCAN+rVV10, the best at each charge that the defect held. A relaxation stops, often at its first step in the second functional, once it is predicted to gain under 4 meV more in the first or 8 meV in the second, and that gain is counted. One that runs out of steps may have up to 50 meV left. The size correction (after Kumagai and Oba) uses a static permittivity of 26 to over 200 by axis, from our DFT code's perturbation theory with r²SCAN. That functional gives this crystal a direct gap of only 0.31 eV, so the permittivity is a rough one, from a coarse k-mesh that avoids the points of high symmetry.", "VASP then relaxed the perfect cell and five of the defect's structures in HSE06, on the same lattice but without dispersion forces. The perfect cell's atoms moved by up to 0.06 Å, which gained 0.09 eV, and the defect's structures were given the same moves beforehand. The valence-band top is the perfect cell's highest level, moved by r²SCAN's step from its k-point to the true top. The gap of 0.45 eV is HSE06's by our DFT code on r²SCAN's structure, plus the 0.01 eV by which relaxing widened it at the cell's k-point. These values leave out spin–orbit coupling, which narrows the ground state's gap by 0.20 eV.", "With r²SCAN+rVV10, VASP also relaxed the states that are stable or nearly so in a larger supercell, of 95 atoms whose images lie 14.9 Å apart, and corrected them likewise. That changed their energies by +0.06 eV at +3, −0.04 eV at +2, +0.25 eV at +1, +0.18 eV at 0 and +0.15 eV at −1. HSE06 wasn't run in that cell, and its energies at those charges are given the same changes.", "As the Fermi level rises through the gap, the defect's charge seems to go from +3 to +2, then −1. (+3/+2) lies 0.30 eV above the valence-band top and 0.15 eV below the conduction-band bottom. (+2/−1) isn't settled: at a charge of +1, a further electron may well be held like the one before it, but this method can't show by how much. Whatever that state's energy, the charges +2 and 0 cross 0.44 eV above the valence-band top and 0.01 eV below the conduction-band bottom. The charge of −1 may not be stable at all, since the state at a charge of +1 may lie lower.", "Counting from the valence-band top, the study from r²SCAN+rVV10's energies, in HSE06's gap of 0.44 eV on r²SCAN's structure, has (+3/+2) at 0.08 eV; (+2/−1) unsettled at 0.34 eV. Not all of that study's levels are settled.", "At a charge of +3, it has 5 Te at 2.59 to 2.88 Å and 1 Sb at 2.81 Å. At a charge of +2, with one unpaired electron and 54% of the atoms' spin on one Ta, it has 5 Te at 2.71 to 2.89 Å and 1 Sb at 2.78 Å. At a charge of −1, it has 4 Te at 2.64 to 2.86 Å and 3 Sb at 2.84 to 2.88 Å, and one Te atom has moved 1.0 Å away from it.", "The defect's own relaxation in HSE06 gained 0.23 eV at +3, 0.12 eV at +2, 0.15 eV at +1, 0.13 eV at 0 and 0.19 eV at −1.", "The following capture's numbers are only for information, and aren't settled, since one of its two states isn't counted as stable. At a charge of −1 the defect can capture a hole from the valence-band top, which frees 0.23 eV. The atoms then rearrange, by 44.3 amu^½ Å in mass-weighted distance, and give 0.32 eV to phonons, which is more than that, so it gives off no light. Of that relaxation, 0.03 eV is the correction for the cell's size, mostly for the ions' polarisation beyond it. The motion and its forces are only those within the cell. An atom moves by 1.5 Å or more, so that distance is too long if a like site lies nearer. By the forces that set off that motion, the phonons' mean energy is 6 meV, and so the Huang–Rhys factor is 57. The two states' parabolas cross 0.01 eV up, which is the classical barrier to capture without light. Any error in HSE06's gap passes into these energies. This capture is at the level (0/−1), 0.23 eV above the valence-band top and 0.22 eV below the conduction-band bottom. That isn't among the levels above, since the state at a charge of 0 misses being stable by 0.14 eV where it comes nearest. In that state, with one unpaired electron and 59% of the atoms' spin on one Ta, it has 1 Sb at 2.73 Å and 6 Te at 2.78 to 3.07 Å.", "Where Ta has a partly filled d or f shell, its levels are less sure, since its starting structures and spins come from semilocal functionals, and a hybrid too can misplace such a shell. That near the valence-band top, and at so high a charge, (+3/+2) may not lie in the gap at all, given the error of the correction for the cell's size.", "These further numbers aren't settled. By HSE06's own states, at +3, +2, +1, 0 and −1, (+2/−1) lies 0.08 eV below the conduction-band bottom, and (+2/+1) lies 0.10 eV inside the conduction band.", "This defect has no settled list of stable charges in r²SCAN+rVV10, HSE06 or DD-RSH-CAM, so the functionals aren't compared on those, or on whether it has donor or acceptor levels. The one level that can be compared is (+3/+2): r²SCAN+rVV10, HSE06 and DD-RSH-CAM put it 19%, 67% and 60% of the way up their gaps, and differ by 48% of the gap. Levels that aren't settled in r²SCAN+rVV10, HSE06 or DD-RSH-CAM are left out of this comparison, and the functionals may differ more on those. These results aren't independent: each hybrid starts from r²SCAN+rVV10's structures and spins and tries no other charge, and r²SCAN+rVV10 takes HSE06's band edges.", "The remaining notes are on the crystal's structure and ground state.", "Learned potentials relaxed some other structures of this formula and put them higher, and DFT didn't calculate them, so one may still be lower."]}, "run_times": {"this_property": ["Our DFT code, r²SCAN single point, 2 runs (5 atoms): 3 s (64 k-points) and 5 s (338 k-points) on 4 vCPUs (AMD EPYC 9R45).", "Our DFT code, r²SCAN single point with band energies (5 atoms, 169 k-points, bands at 88 k-points): 3 s on 16 vCPUs (Intel Xeon).", "Our DFT code, r²SCAN single point with band energies, 4 runs (5 atoms): from 3 s (121 k-points, bands at 4 k-points) to 5 s (169 k-points, bands at 23 k-points) on 4 vCPUs, summing to 16 s.", "Our DFT code, HSE06 single point with band energies (5 atoms, 100 k-points, bands at 8 k-points): 64 s on 16 vCPUs (AMD EPYC).", "Our DFT code, r²SCAN DFPT permittivity and Born charges with their ground state (5 atoms, 50 k-points): 73 s on 4 vCPUs (AMD EPYC).", "Our DFT code, r²SCAN DFPT Γ-point phonons with their ground state (5 atoms, 50 k-points): 2.5 min on 4 vCPUs (AMD EPYC).", "pydefect, finite-size charge corrections, 38 runs: 2 to 5 s each on 4 vCPUs (AMD EPYC), summing to 1.8 min.", "Its runs, timed or not, include those on the perfect crystal, and the semilocal search for the defect's structures."]}}